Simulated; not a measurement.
{"formula": "ZrAuZn", "space_group": "Immm", "property": "plasma frequency and Fermi velocity", "method": {"name": "r²SCAN", "program": "The DFT code and BoltzTraP2 26.3.1", "known_error": "In our tests on 28 metals, its plasma frequencies missed the measured ones by 13% in the median and were mostly too high, most of all in the magnets Fe and FeSn, at 1.7 and 2.6 times the measured."}, "notes": ["BoltzTraP2 interpolated the bands from 320 irreducible k-points. The sums over the Fermi surface are at 300 K, without spin–orbit coupling. The plasma frequency is Drude's, unscreened. All electrons are taken to have one mean free path λ, which isn't calculated. Correlations that make electrons heavier are left out."], "structure": {"cell": {"a": 4.547, "b": 5.798, "c": 7.979}, "sites": [["Zr", "4g", 0, 0.2525, 0], ["Au", "4i", 0, 0, 0.3254], ["Zn", "4j", 0.5, 0, 0.1607]], "relaxed_in": "r²SCAN", "starting_structure": "a calculated one from the Alexandria database"}, "values": {"plasma_frequency_eV": 4.99, "rms_fermi_velocity_1e5_m_per_s": 6.01, "resistivity_times_mean_free_path_1e-16_ohm_m2": 12.2, "lowest_plasma_frequency_eV": 3.13, "highest_plasma_frequency_eV": 7.41, "resistivity_times_mean_free_path_along_best_axis_1e-16_ohm_m2": 5.75, "resistivity_times_mean_free_path_along_worst_axis_1e-16_ohm_m2": 28.0}, "ground_state": {"method": "r²SCAN", "program": "dft", "energy_above_hull_meV_per_atom": 19, "magnetic_order": "none"}, "notes_on_the_results": {"notes": ["The plasma frequency is 7.41 eV along b, 3.13 along c and 3.13 along a, with a root mean square of 4.99. On their own k-mesh, these sums have 0.46 states per eV and atom at the Fermi level.", "The resistivity times λ is 5.75 × 10⁻¹⁶ Ω m² along b, 27.6 along c and 28.0 along a, with a harmonic mean of 12.2.", "The remaining notes are on the crystal's structure and ground state.", "The crystal lies 19 meV per atom above another structure of this formula, one from Alexandria in space group P6_3/mmc."]}, "run_times": {"this_property": ["r²SCAN single point with band energies (6 atoms, 576 k-points, bands at 115 k-points): 31 s on 4 vCPUs (Intel Xeon).", "r²SCAN single point with band energies, 2 runs (6 atoms, 576 k-points, bands at 320 k-points): 10 to 16 s each on 16 vCPUs (Intel Xeon).", "BoltzTraP2, band interpolation and Boltzmann transport, 2 runs (6 atoms, 5 bands): 6 s (320 irreducible k-points) and 8 s (115 irreducible k-points) on 4 vCPUs (AMD EPYC).", "Together these used 9.9 vCPU-minutes."]}}